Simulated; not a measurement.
{"series": "Mo adatoms on Cu(111), with a solute in a quarter of its top layer", "what_changes": "the solute", "about": "These values are gathered from the members' own records, and the series may have further members that aren't given here. A pair of members is compared in the methods that have both. The methods disagree on it if two put it in opposite orders, each by more than any stated margin, and it's otherwise too close to tell if one is within that margin. Signs are counted likewise. A percentage is null where the mean size is within the margin. Agreement between methods doesn't show that they're right.", "quantities": [{"quantity": "barrier for hopping, in the easiest direction, in eV"}, {"quantity": "adsorption energy, in eV", "methods_and_checks": ["Plane-wave PAW in the DFT code. Sites and paths were searched on a learned potential that was corrected to each member's first method, and were converged in every semilocal one, while any hybrid's values are single points. An adsorption energy is from the clean slab and the free atom, and is negative where the atom binds. Against 26 measured adsorption energies of metal atoms, nearly all on metals, r²SCAN+rVV10's median error is 26% (0.53 eV; always guessing the measured median gives 15%), and it binds too strongly in 21. That misses our mark of 10%."], "members": [{"member": "none", "r²SCAN+rVV10": -2.536, "PBEsol": -2.866, "RPBE": -2.032}, {"member": "Mg", "r²SCAN+rVV10": -2.728, "PBEsol": -3.212, "RPBE": -2.352}, {"member": "Al", "r²SCAN+rVV10": -2.625, "PBEsol": -3.083, "RPBE": -2.121}, {"member": "Si", "note": "Its own record lists a doubt.", "r²SCAN+rVV10": -2.521, "PBEsol": -3.196, "RPBE": -2.294}, {"member": "Ti", "note": "Its own record lists a doubt.", "r²SCAN+rVV10": -2.758, "PBEsol": -3.789, "RPBE": -2.697}, {"member": "Cr", "note": "Its own record lists a doubt.", "PBEsol": -4.895, "r²SCAN+rVV10": -3.176, "RPBE": -3.301}, {"member": "Mn", "note": "Its own record lists a doubt.", "PBEsol": -4.297, "r²SCAN+rVV10": -2.77, "RPBE": -2.759}, {"member": "Co", "note": "Its own record lists a doubt.", "PBEsol": -4.219, "r²SCAN+rVV10": -2.861, "RPBE": -2.877}, {"member": "Ni", "r²SCAN+rVV10": -2.894, "PBEsol": -3.395, "RPBE": -2.404}, {"member": "Zn", "r²SCAN+rVV10": -2.523, "PBEsol": -2.941, "RPBE": -2.02}, {"member": "Ga", "r²SCAN+rVV10": -2.437, "PBEsol": -2.868, "RPBE": -1.983}, {"member": "Ge", "r²SCAN+rVV10": -2.265, "PBEsol": -2.716, "RPBE": -1.874}, {"member": "Zr", "r²SCAN+rVV10": -2.904, "PBEsol": -3.893, "RPBE": -2.72}, {"member": "Mo", "note": "Its own record lists a doubt.", "PBEsol": -5.062, "r²SCAN+rVV10": -3.926, "RPBE": -3.854}, {"member": "Ru", "note": "Its own record lists a doubt, and the adatom is only metastable on the surface. A rearranged structure has an adsorption energy of -5.09 eV in PBEsol.", "PBEsol": -4.677, "r²SCAN+rVV10": -3.685, "RPBE": -3.583}, {"member": "Pd", "r²SCAN+rVV10": -2.592, "PBEsol": -2.973, "RPBE": -2.048}, {"member": "Ag", "r²SCAN+rVV10": -2.741, "PBEsol": -3.083, "RPBE": -2.212}, {"member": "In", "note": "Its own record lists a doubt.", "r²SCAN+rVV10": -2.852, "PBEsol": -3.428, "RPBE": -2.384}, {"member": "Sn", "note": "Its own record lists a doubt.", "r²SCAN+rVV10": -2.712, "PBEsol": -3.33, "RPBE": -2.247}, {"member": "Sb", "note": "Its own record lists a doubt.", "r²SCAN+rVV10": -2.379, "PBEsol": -3.08, "RPBE": -2.043}, {"member": "Ta", "note": "Its own record lists a doubt, and the adatom is only metastable on the surface. A rearranged structure has an adsorption energy of -4.36 eV in r²SCAN+rVV10.", "r²SCAN+rVV10": -3.556, "PBEsol": -4.407, "RPBE": -3.572}, {"member": "W", "note": "Its own record lists a doubt, and the adatom is only metastable on the surface. A rearranged structure has an adsorption energy of -6.40 eV in PBEsol.", "PBEsol": -5.059, "r²SCAN+rVV10": -3.915, "RPBE": -3.994}, {"member": "Ir", "note": "Its own record lists a doubt, and the adatom is only metastable on the surface.", "r²SCAN+rVV10": -3.383, "PBEsol": -4.114, "RPBE": -3.095}, {"member": "Pt", "r²SCAN+rVV10": -2.69, "PBEsol": -3.12, "RPBE": -2.211}, {"member": "Au", "note": "Its own record lists a doubt.", "r²SCAN+rVV10": -2.597, "PBEsol": -2.928, "RPBE": -2.037}, {"member": "Pb", "note": "Its own record lists a doubt, and the adatom is only metastable on the surface.", "r²SCAN+rVV10": -2.743, "PBEsol": -3.486, "RPBE": -2.347}, {"member": "Bi", "note": "Its own record lists a doubt, and the adatom is only metastable on the surface. A rearranged structure has an adsorption energy of -4.28 eV in r²SCAN+rVV10.", "r²SCAN+rVV10": -2.54, "PBEsol": -3.292, "RPBE": -2.198}], "agreement": {"margin": 0.02, "all methods": {"on_each_member's_sign": {"agree": 27, "disagree": 0}, "on_each_pair's_order": {"agree": 290, "disagree": 37, "too_close_to_tell": 24}}, "PBEsol against r²SCAN+rVV10": {"on_each_member's_sign": {"agree": 27, "disagree": 0}, "on_each_pair's_order": {"agree": 294, "disagree": 34, "too_close_to_tell": 23}, "mean_difference": -0.744, "mean_absolute_difference_as_percent_of_the_mean_size": 26.0, "mean_absolute_difference_in_changes_between_members_as_percent_of_their_mean_size": 88.0}, "RPBE against r²SCAN+rVV10": {"on_each_member's_sign": {"agree": 27, "disagree": 0}, "on_each_pair's_order": {"agree": 303, "disagree": 20, "too_close_to_tell": 28}, "mean_difference": 0.298, "mean_absolute_difference_as_percent_of_the_mean_size": 11.0, "mean_absolute_difference_in_changes_between_members_as_percent_of_their_mean_size": 52.2}}}, {"quantity": "barrier for exchange with a surface atom, in eV", "methods_and_checks": ["Plane-wave PAW in the DFT code. Sites and paths were searched on a learned potential that was corrected to each member's first method, and were converged in every semilocal one, while any hybrid's values are single points. In an exchange the adatom takes a surface atom's place, and that atom becomes the adatom. On flat faces, mostly of metals, r²SCAN+rVV10's barriers have a median error of 26% against 87 measurements, which misses our mark of 20%. No strained, capped, alloyed or partly covered metal was among them."], "members": [{"member": "Mg", "r²SCAN+rVV10": 1.12, "PBEsol": 0.93, "RPBE": 0.707}, {"member": "Ti", "note": "Its own record lists a doubt.", "r²SCAN+rVV10": 0.685, "PBEsol": 0.727, "RPBE": 0.716}, {"member": "Cr", "note": "Its own record lists a doubt.", "PBEsol": 1.41, "RPBE": 1.143}, {"member": "Mn", "note": "Its own record lists a doubt.", "PBEsol": 1.4, "RPBE": 1.075}, {"member": "Co", "note": "Its own record lists a doubt.", "PBEsol": 1.165, "RPBE": 0.953}, {"member": "Mo", "note": "Its own record lists a doubt.", "PBEsol": 0.739, "r²SCAN+rVV10": 0.722, "RPBE": 0.651}, {"member": "In", "note": "Its own record lists a doubt.", "r²SCAN+rVV10": 1.052, "PBEsol": 0.923, "RPBE": 0.721}, {"member": "Ta", "note": "Its own record lists a doubt, and the adatom is only metastable on the surface. A rearranged structure has an adsorption energy of -4.36 eV in r²SCAN+rVV10.", "r²SCAN+rVV10": 0.624, "PBEsol": 0.538, "RPBE": 0.669}, {"member": "Au", "note": "Its own record lists a doubt.", "r²SCAN+rVV10": 1.066, "PBEsol": 0.884, "RPBE": 0.806}, {"member": "Bi", "note": "Its own record lists a doubt, and the adatom is only metastable on the surface. A rearranged structure has an adsorption energy of -4.28 eV in r²SCAN+rVV10.", "r²SCAN+rVV10": 0.839, "PBEsol": 0.913, "RPBE": 0.689}], "agreement": {"margin": 0.02, "all methods": {"on_each_member's_sign": {"agree": 10, "disagree": 0}, "on_each_pair's_order": {"agree": 32, "disagree": 5, "too_close_to_tell": 8}}, "RPBE against PBEsol": {"on_each_member's_sign": {"agree": 10, "disagree": 0}, "on_each_pair's_order": {"agree": 32, "disagree": 4, "too_close_to_tell": 9}, "mean_difference": -0.15, "mean_absolute_difference_as_percent_of_the_mean_size": 18.3, "mean_absolute_difference_in_changes_between_members_as_percent_of_their_mean_size": 47.5}, "r²SCAN+rVV10 against PBEsol": {"on_each_member's_sign": {"agree": 7, "disagree": 0}, "on_each_pair's_order": {"agree": 15, "disagree": 1, "too_close_to_tell": 5}, "mean_difference": 0.0649, "mean_absolute_difference_as_percent_of_the_mean_size": 12.7, "mean_absolute_difference_in_changes_between_members_as_percent_of_their_mean_size": 79.6}}}]}